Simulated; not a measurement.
{"formula": "LaGaN", "space_group": "R-3m", "property": "surface energy and work function", "of": {"face": "(0 0 0 1)", "termination": "N, with La at 0.21 Å beneath it as cut"}, "method": {"name": "r²SCAN on a slab", "program": "dft", "known_error": "In our r²SCAN tests, work functions were 0.2 eV too low on average and up to 0.7 (37 faces of 16 crystals), and five elements' mean surface energies within 21% of measurement; compounds' are untested."}, "notes": ["The surface stress is rough: in our test on one face of a metal, it went from 0.8 to 1.9 N/m with the mesh and the thickness.", "The cut breaks 18.1 La–La (3.65 Å) and 12.0 La–N (2.43 Å) bonds per nm², for the two new faces together.", "The slab is bare and stoichiometric. A learned potential (PET-OMat) chose its cut and starting positions, from which r²SCAN relaxed it. A reconstruction may have been missed, and no other thickness was tried."], "caution": "The crystal's structure or ground state is in some doubt; see the notes after the results.", "structure": {"cell": {"a": 4.38, "c": 20.887}, "sites": [["La", "6c", 0, 0, 0.1036], ["Ga", "6c", 0, 0, 0.3183], ["N", "6c", 0, 0, 0.2198]], "relaxed_in": "r²SCAN", "starting_structure": "a guess, made by putting other elements into another crystal's structure, and relaxing or resizing it with learned potentials", "slab": {"atoms": 12, "thickness_A": 13.9, "surface_cell": {"a": 4.38, "b": 4.38, "gamma": 120.0}}}, "values": {"surface_energy_J_per_m2": 1.03, "work_function_eV": 1.65, "tensile_surface_stress_averaged_over_directions_N_per_m": 3.5, "outer_atoms_move_out_from_slab_middle_A": {"N": -0.04}}, "ground_state": {"method": "r²SCAN", "program": "dft", "energy_above_hull_meV_per_atom": 0, "magnetic_order": "none"}, "notes_on_the_results": {"notes": ["The remaining notes are on the crystal's structure and ground state.", "The ground state's bands, in r²SCAN, touch or overlap only slightly, and that functional can close a real gap."]}, "run_times": {"this_property": ["The learned potential PET-OMat, first guess at the structure, which DFT may not use (6 atoms): 5 s on 4 vCPUs (AMD EPYC).", "The learned potential PET-OMat, screening and relaxations of candidate slabs, 3 runs (at most 112 atoms): from 20 s (1 face) to 2.8 min (14 faces) on 16 vCPUs (AMD EPYC), summing to 3.7 min.", "r²SCAN relaxation in a fixed cell, 3 runs (cell with vacuum): from 4 s (12 atoms, 81 k-points, 4 steps) to 35 s (24 atoms, 45 k-points, 5 steps) on 16 vCPUs, summing to 62 s.", "r²SCAN single point, 2 runs (24 atoms, 104 k-points, cell with vacuum): 25 to 62 s each on 16 vCPUs.", "r²SCAN single point, 4 runs: from 33 s (12 atoms, 169 k-points, cell with vacuum) to 2.0 min (6 atoms, 1,976 k-points) on 4 vCPUs (Intel Xeon), summing to 5.5 min.", "Together these used 2.0 vCPU-hours.", "These runs were for 3 cuts of its faces together."]}}